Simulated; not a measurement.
{"formula": "K4PH", "space_group": "C2/c", "property": "band gap", "method": {"name": "HSE06, without phonons or spin–orbit coupling, but for the values that name the coupling", "program": "dft", "known_error": "In our tests on 150 semiconductors to which it gave 1 to 4 eV, HSE06 missed the measured gap by 0.3 eV on average, and was up to about 1 eV too narrow in ionic ones."}, "notes": ["HSE06's band edges were sought on its k-mesh, at points where the ground state's bands lie at or near their edges, and where its own levels pointed to a narrower gap. So a place that symmetry doesn't fix is usually taken from those bands, and is only rough.", "Coordinates of k are in the reciprocal axes of the conventional cell."], "structure": {"cell": {"a": 9.632, "b": 15.564, "c": 7.085, "beta": 128.26}, "sites": [["K", "8f", 0.1411, 0.2063, 0.1222], ["K", "8f", 0.2313, 0.4729, 0.2595], ["P", "4e", 0, 0.6319, 0.25], ["H", "4e", 0, 0.0769, 0.25]], "relaxed_in": "r²SCAN+rVV10", "starting_structure": "a calculated one from the Alexandria database"}, "values": {"band_gap_eV": 1.2, "gap_type": "indirect", "valence_top_at": "zone-boundary point k = (0, 1, 0)", "conduction_bottom_at": "near k = (0.25, 0, 0.01)", "least_direct_gap_eV": 1.29, "least_direct_gap_at": "near k = (0.25, 0, 0.01)", "band_gap_with_spin_orbit_eV": 1.19}, "ground_state": {"method": "r²SCAN+rVV10", "program": "dft", "energy_above_hull_meV_per_atom": 56, "band_gap_eV": 0.9, "magnetic_order": "none"}, "notes_on_the_results": {"notes": ["The gap with spin–orbit coupling is HSE06's, less the 0.01 eV that the coupling takes from the gap in r²SCAN on this structure."]}, "run_times": {"this_property": ["HSE06 single point with band energies (12 atoms, 45 k-points, bands at 8 k-points): 17 s on 32 vCPUs (Intel Xeon).", "r²SCAN single point, 2 runs (12 atoms): 8 s (24 k-points) and 17 s (90 k-points) on 4 vCPUs (Intel Xeon).", "r²SCAN single point with band energies, 2 runs (12 atoms, 60 k-points): 3 s (bands at 36 k-points) and 9 s (bands at 113 k-points) on 16 vCPUs.", "r²SCAN+SOC single point with band energies (12 atoms, 36 k-points, with a search for the band edges over many further k-points): 27 s on 16 vCPUs (Intel Xeon).", "Together these used 21 vCPU-minutes.", "Of these, the runs added for a study of the band edges with spin–orbit coupling (methods run: r²SCAN, r²SCAN+SOC) used 12 vCPU-minutes.", "A calculation may also rest on runs that weren't added for it."]}}